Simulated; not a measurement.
{"formula": "AuIrF6", "space_group": "P-1", "property": "Bader charges", "method": {"name": "r²SCAN+rVV10, with Bader's analysis of the density", "program": "our DFT code", "known_error": "In our tests on over 100 crystals, our DFT code's and VASP's mean charges of an element differed by 0.01 e in the median, and by about 0.3 e at most, in perchlorates, where our DFT code's match a calculation with all the electrons."}, "notes": ["A Bader charge is not an oxidation state: in a salt it's usually smaller, and in an alloy it also counts how the atoms share the space.", "Our own script averages the atoms' charges, and gives any maximum of the density on a bond between two like atoms of a non-metal or metalloid to those atoms.", "The values leave out spin–orbit coupling.", "The remaining notes are on the crystal's structure and ground state.", "Without a U, the gap in r²SCAN+rVV10 of a compound with moments on an open d shell can be several times too narrow.", "The magnetic orders were compared without spin–orbit coupling, which is strong on Ir, and can change which is lowest.", "r²SCAN+rVV10 can choose the wrong magnetic order, or give one to a crystal that really has none."], "values": {"mean_charges_e": {"Au": 1.2, "Ir": 2.23, "F": -0.57}, "mean_basin_volumes_Å3": {"Au": 19.0, "Ir": 11.8, "F": 13.0}}, "structure": {"cell": {"a": 4.876, "b": 5.008, "c": 5.435, "alpha": 71.52, "beta": 74.35, "gamma": 60.97}, "sites": [["Au", "1a", 0, 0, 0], ["Ir", "1h", 0.5, 0.5, 0.5], ["F", "2i", 0.1154, 0.7444, 0.6984], ["F", "2i", 0.2485, 0.5508, 0.2458], ["F", "2i", 0.4751, 0.129, 0.7172]], "relaxed_in": "r²SCAN+rVV10", "starting_structure": "a calculated one from the Alexandria database"}, "ground_state": {"method": "r²SCAN+rVV10", "program": "our DFT code", "energy_above_hull_meV_per_atom": 41, "magnetic_order": "ferromagnetic", "kind_of_order_is_decided_in_this_method": false}, "notes_on_the_results": {"notes": ["The remaining notes are on the crystal's structure and ground state.", "The crystal's relaxation began in space group C2/m with 8 atoms in the primitive cell, and didn't keep that symmetry."]}, "run_times": {"this_property": ["Our DFT code, r²SCAN+rVV10 single point with Bader charges (32 atoms, 288 k-points, spin-polarised): 5.0 min on 16 vCPUs (AMD EPYC)."]}}